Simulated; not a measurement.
{"formula": "RuIn3", "space_group": "P4_2/mnm", "property": "surface energy and band edges", "of": {"face": "(1 0 0)", "termination": "half a plane of In, with RuIn2 at 1.09 Å beneath it as cut"}, "method": {"name": "r²SCAN on a slab, with HSE06 for the band edges that are marked so", "program": "dft", "known_error": "In our tests on ten faces, ionisation energies were on average 0.4 eV off in HSE06 and 0.8 in r²SCAN, and up to 1.1 and 1.7 too low (MgO), and seven faces' affinities 0.3 and 0.4 eV off on average, and up to 0.9 and 1.2; the surface energy is untested."}, "notes": ["The band edges given are the crystal's own.", "The surface stress is rough: in our test on one face of a metal, it went from 0.8 to 1.9 N/m with the mesh and the thickness.", "The cut leaves half of one plane on each side, and a face that ends in a whole plane can have very different values.", "The cut breaks 19.5 In–In (3.08 to 3.28 Å), 11.7 Ru–In (2.65 to 2.78 Å) and 2.0 Ru–Ru (3.10 Å) bonds per nm², for the two new faces together.", "The slab is bare and stoichiometric. A learned potential (PET-OMat) chose its cut and starting positions, from which r²SCAN relaxed it, with its middle held. A reconstruction may have been missed.", "The remaining notes are on the crystal's structure and ground state.", "In an intermetallic compound, boride, carbide or silicide of a transition metal, the gap in r²SCAN can be too wide as well as too narrow."], "caution": "Some of these results are doubtful; see the notes after them.", "structure": {"cell": {"a": 7.022, "c": 7.297}, "sites": [["Ru", "4f", 0.156, 0.156, 0], ["In", "4c", 0, 0.5, 0], ["In", "8j", 0.3448, 0.3448, 0.2636]], "relaxed_in": "r²SCAN", "starting_structure": "a calculated one from the Materials Project", "slab": {"atoms": 96, "thickness_A": 21.1, "surface_cell": {"a": 7.02, "b": 14.59, "gamma": 90.0}}}, "values": {"surface_energy_J_per_m2": 1.25, "ionisation_energy_eV": 4.17, "electron_affinity_eV": 3.78, "ionisation_energy_hse06_eV": 4.14, "electron_affinity_hse06_eV": 3.58, "work_function_eV": 4.1, "gap_at_face_eV": 0.0, "tensile_surface_stress_averaged_over_directions_N_per_m": 0.9, "outer_atoms_move_out_from_slab_middle_A": {"In": {"least": 0.07, "greatest": 0.83}}}, "ground_state": {"method": "r²SCAN", "program": "dft", "energy_above_hull_meV_per_atom": 0, "magnetic_order": "none"}, "notes_on_the_results": {"notes": ["Relaxing moves In atoms by up to 2.1 Å, so the values are of a face that has rearranged, and may no longer end as it was cut.", "The face has states of its own at the Fermi level. Moments or a larger reconstruction could open a gap and lower the energy.", "The band edges in HSE06 rest on its gap for the crystal, of 0.56 eV. In our tests on eight semiconductors of Ru or Ir, HSE06's gaps were 0.3 eV wider than measured on average, and r²SCAN's were the nearer in six.", "HSE06 was run on a mesh that is coarse for a slab with no gap, so its band edges are less sure.", "Another cut of this face gives 1.31 J/m², as the mean of its two sides.", "The remaining notes are on the crystal's structure and ground state.", "The crystal's relaxation began in space group P-4n2 with 16 atoms in the primitive cell, and ended within 0.03 Å of the higher symmetry of space group P4_2/mnm."]}, "run_times": {"this_property": ["The learned potential PET-OMat, first guess at the structure, which DFT may not use (16 atoms): 9 s on 4 vCPUs (AMD EPYC).", "The learned potential PET-OMat, screening and relaxations of candidate slabs, 3 runs (at most 128 atoms): from 63 s (1 face) to 7.2 min (13 faces) on 16 vCPUs (AMD EPYC), summing to 9.9 min.", "r²SCAN single point, 30 runs: from 16 s (32 atoms, 40 k-points) to 8.7 min (160 atoms, 24 k-points, cell with vacuum) on 16 vCPUs, summing to 64 min.", "r²SCAN single point, 6 runs: from 18 s (16 atoms, 80 k-points) to 52 s (32 atoms, 54 k-points) on 4 vCPUs (AMD EPYC), summing to 3.0 min.", "r²SCAN relaxation in a fixed cell, 18 runs (cell with vacuum): from 35 s (32 atoms, 36 k-points, 4 steps) to 9.4 min (160 atoms, 12 k-points, 6 steps) on 16 vCPUs (AMD EPYC), summing to 50 min.", "HSE06 single point with band energies (16 atoms, 54 k-points, bands at 7 k-points): 59 s on 16 vCPUs (AMD EPYC).", "r²SCAN single point with band energies (16 atoms, 54 k-points, bands at 1 k-point): 13 s on 4 vCPUs (AMD EPYC).", "r²SCAN single point with band energies (160 atoms, 24 k-points, bands at 12 k-points, cell with vacuum): 13 min on 16 vCPUs (AMD EPYC).", "HSE06 single point, 3 runs (9 k-points, cell with vacuum): from 10 min (32 atoms) to 2.0 h (48 atoms) on 16 vCPUs (AMD EPYC), summing to 2.4 h.", "HSE06 single point (64 atoms, 6 k-points, cell with vacuum): 1.8 h on 32 vCPUs (AMD EPYC).", "HSE06 single point, unfinished (64 atoms, 6 k-points, cell with vacuum): 5.0 h on 32 vCPUs (Intel Xeon).", "Together these used 294 vCPU-hours.", "These runs were for 6 cuts of its faces together."]}}